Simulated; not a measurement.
{"title": "On GaN(0001), with three Cl for every four top Ga atoms, one Ga atom takes 2 CF₃COO in exchange for the surface's halide", "sort": "ligand exchange", "process": "A model of a step in thermal atomic layer etching. Materials and reagents are varied systematically, so this pair needn't be a known or workable etch.", "surface": "GaN(0001), with three Cl for every four top Ga atoms. The reacting atom is one of the top Ga atoms, chosen for its bonds to Cl. It starts with 3 N and 2 Cl as neighbours, of which no Cl is terminal.", "notation": "Each energy is that of its equation's right side less the left, so it's negative where energy is released. What isn't in square brackets is a gas.", "series": [{"series": "On chlorides, heavier halides and chlorinated surfaces, a metal atom takes 2 CF₃COO in exchange for the surface's halide", "what_changes": "the surface", "here": "GaN(0001), with three Cl for every four top Ga atoms"}, {"series": "On GaN(0001), with three Cl for every four top Ga atoms, one Ga atom takes 2 of an anionic ligand in exchange for the surface's halide", "what_changes": "the ligand", "here": "CF₃COO"}, {"series": "On GaN(0001), with three Cl for every four top Ga atoms, one Ga atom takes one CF₃COO after another", "what_changes": "their number", "here": 2}], "method": {"slab": "The slab was cut from the bulk crystal, with 4 bilayers, and H on three in four of the back's N atoms, which fills its bands. The lowest 2 bilayers and those H are held. For this record DFT relaxed all but the 57 held atoms of the slab's 114 (Ga₄₈N₄₈H₉Cl₉), in a periodic cell of 11.01 by 11.01 Å at 120° (1.05 nm²) that is 32.5 Å high.", "dft": "Plane-wave PAW DFT in our DFT code, with a cutoff of 570 eV (around which the plane waves fade out), a 2×2 mesh of k-points shifted from Γ by 0.5 and 0.5 of a step, Gaussian smearing of 0.02 eV and a dipole correction. Each gas is one molecule in a box, at the same cutoff. Structures were converged on r²SCAN+rVV10's own forces, to 0.03 eV/Å unless a doubt says otherwise, by our optimiser, in which a learned potential only chooses the next point. Each energy is then a single point with a search for lower electronic states, magnetic ones included. The values in HSE06-D3(BJ), rev-vdW-DF2, RPBE and ωB97M-V are such single points on r²SCAN+rVV10's structures, and not those methods' own minima or saddles. RPBE has no dispersion term, so can put a state that dispersion binds, as it does a large adsorbed molecule, far too high.", "search": "Each changed surface was searched with the potential PET-MAD-S 1.6, learned from r²SCAN without spin, with D3(BJ) added, in 144 to 768 relaxations from random starts, short hot dynamics, ligands placed anew and hops of anions. Only forms in which every ligand is whole and bonded to the reacting atom, and no other metal atom has moved by over 1.6 Å, were counted. Those counts include a deeper search, from new starts and with more moves of anions, for the surface with 2 CF₃COO on its Ga atom and 2 Cl fewer. Molecules' shapes and spins were searched with the learned potential OrbMol-v2. DFT relaxed the lowest one or few of each, and its own lowest is given. A lower form may exist."}, "known_errors": ["This sort missed our check against the temperatures at which chlorosilanes and TiCl₄ begin to etch fluoride powders, which tests only an order. Over 17 cases, the energy of an atom's whole removal from one flat face in r²SCAN+rVV10 put 28 of 38 like pairs (74%) in the measured order, where the mark was 75% and chance gives 50%. Those cases rest on seven slabs, and no other ligand or sort of surface was tested.", "A search with twice the effort and another seed led DFT to a form of one of the changed surfaces over 0.1 eV lower in 11 of 46 repeated cases (by up to 1.33 eV). Those repeats were made without any deeper search. On halides, slabs with 1.5 to 2.1 times the atoms changed 12 cases' energies by 0.076 eV on average (2.1% of their mean size), and by at most 0.22. VASP, on the same structures and where it found the same total moments, changed 26 cases' energies by 0.035 eV on average (1.3% of their mean size), and by at most 0.18. A finer k-mesh changed 24 cases' energies by 0.007 eV on average (0.2% of their mean size), and by at most 0.08.", "With two or more ligands on the atom, one search alone can miss a far lower form. ", "Molecules and crystals passed our check of the changes between like cases, against measured or tabulated enthalpies, which include the vibrations that these energies lack. r²SCAN+rVV10's mean errors, with their shares of the enthalpies' mean size, were 0.17 eV (5%) for 19 sublimations of halides, 0.10 eV (9%) for 13 gaseous dimers and adducts, 0.31 eV (33%) for 9 gas reactions that each exchange two to four F for Cl (half of it from InF₃ alone) and 0.33 eV (35%) for 4 reactions that form gaseous acetylacetonates. In the first two groups its values mostly lie above the enthalpies. On r²SCAN+rVV10's structures the four shares were 4, 8, 50 and 52% in HSE06-D3(BJ); 11, 10, 39 and 46% in rev-vdW-DF2; 43, 42, 41 and 53% in RPBE; 4, 5, 35 and 24% in ωB97M-V.", "Energies are electronic ones, extrapolated to no smearing, with no zero-point, thermal or entropy terms and no spin–orbit coupling. They hold for this slab and coverage, and the slab's size wasn't varied for this case.", "These are differences between minima. No barrier was calculated, nor any decomposition of the ligands, and each gas is the one written molecule, though some would condense or form larger ones."], "doubts": ["The slab is undoped, so the field of the crystal's spontaneous polarisation isn't screened by carriers."], "values": [{"quantity": "energy to take up the last ligand from its acid", "definition": "[the surface with 1 CF₃COO on its Ga atom and 1 Cl fewer] + CF₃COOH → [the surface with 2 CF₃COO on its Ga atom and 2 Cl fewer] + HCl", "eV": {"r²SCAN+rVV10": 3.34, "HSE06-D3(BJ)": 3.65, "rev-vdW-DF2": 3.3, "RPBE": 2.85, "ωB97M-V": 3.52}, "agreement": "The 4 methods with dispersion agree on the sign, and span 0.35 eV, or 10% of r²SCAN+rVV10's value. RPBE, without dispersion, has the same sign as r²SCAN+rVV10."}], "notes": ["With 1 CF₃COO, 3 of the surface's own Cl have gone to new sites, and that state's energy includes this, on which the methods can differ much.", "In the search for the surface with 2 CF₃COO on its Ga atom and 2 Cl fewer, the learned potential met a form 4.14 eV below its own lowest, in which a ligand was no longer bonded to the reacting atom, and which DFT didn't calculate. That form was passed over, so the state may be metastable.", "With 2 CF₃COO, the Ga atom has moved 3.3 Å from its site, and is already partly removed, with no bond left to the N of the crystal."], "states": {"about": "All of these are r²SCAN+rVV10's, unless a key names another method. An atom's number is its place in the cell, and a bonded neighbour is any atom within about 1.3 times the sum of the covalent radii. A slab's gap and edges are those of the whole thin slab at its k-points, surface states and underside included, so they aren't the material's own. Those points omit Γ, so they can overstate even the slab's gap, and serve only to compare states. The dipole is the whole cell's, and is positive where its positive end is on top. Numbers differ from state to state. Positions are those of the reacting atom, its ligands and their bonded neighbours, or of the atoms around a vacancy, with the vacuum along +z.", "each": [{"state": "the starting surface", "formula": "Ga₄₈N₄₈H₉Cl₉", "bonded_neighbours_Å": {"Ga90": "N74 1.95, N78 1.97, N81 1.98, Cl111 2.58, Cl107 2.64"}, "bonds_that_tie_it_to_the_surface_Å": {"Ga90": [1.95, 1.97, 1.98, 2.58, 2.64]}, "bader_charges_e": {"Ga90": 1.68}, "gap_eV": {"r²SCAN+rVV10": 3.03, "HSE06-D3(BJ)": 3.75}, "band_edges_from_the_vacuum_eV": {"r²SCAN+rVV10": {"highest_filled": -7.92, "lowest_empty": -4.89}, "HSE06-D3(BJ)": {"highest_filled": -8.5, "lowest_empty": -4.75}}, "dipole_e_Å": -2.03, "positions_Å": "N74 3.71 -0.10 14.73; N78 3.63 3.10 14.79; N81 6.39 1.68 14.70; Ga90 4.57 1.50 15.44; Cl107 2.76 0.96 17.29; Cl111 6.00 0.35 17.26"}, {"state": "the surface with 1 CF₃COO on its Ga atom and 1 Cl fewer", "formula": "Ga₄₈C₂H₉N₄₈O₂Cl₈F₃", "other_starts_relaxed_by_dft_lie_higher_by_eV": [0.0, 0.07, 0.08], "bonded_neighbours_Å": {"Ga90": "O114 1.91, N81 1.92, N78 1.92, N74 1.93"}, "bonds_that_tie_it_to_the_surface_Å": {"Ga90": [1.92, 1.92, 1.93]}, "ligands'_bonds_to_metal_atoms_Å": ["CF₃COO: O114–Ga90 1.91, O120–Ga86 1.94"], "rise_from_its_starting_place_Å": -0.18, "bader_charges_e": {"Ga90": 1.75, "O114": -1.25, "O120": -1.25, "sum over the ligands": -0.72}, "gap_eV": {"r²SCAN+rVV10": 2.58, "HSE06-D3(BJ)": 3.31}, "dipole_e_Å": -2.17}, {"state": "the surface with 2 CF₃COO on its Ga atom and 2 Cl fewer", "formula": "Ga₄₈C₄H₉N₄₈O₄Cl₇F₆", "other_starts_relaxed_by_dft_lie_higher_by_eV": [0.08, 0.22, 0.55, 0.55, 0.56, 0.62], "bonded_neighbours_Å": {"Ga90": "O120 1.87, O119 1.88, Cl111 2.10, Cl110 2.22"}, "bonds_that_tie_it_to_the_surface_Å": {"Ga90": [2.22]}, "ligands'_bonds_to_metal_atoms_Å": ["CF₃COO: O113–Ga94 1.96, O119–Ga90 1.88", "CF₃COO: O120–Ga90 1.87, O126–Ga86 1.96"], "rise_from_its_starting_place_Å": 3.18, "bader_charges_e": {"Ga90": 1.85, "O113": -1.24, "O119": -1.26, "O120": -1.27, "O126": -1.24, "sum over the ligands": -1.43}, "gap_eV": {"r²SCAN+rVV10": 2.03, "HSE06-D3(BJ)": 2.81}, "band_edges_from_the_vacuum_eV": {"r²SCAN+rVV10": {"highest_filled": -6.31, "lowest_empty": -4.28}, "HSE06-D3(BJ)": {"highest_filled": -6.91, "lowest_empty": -4.09}}, "dipole_e_Å": -1.66, "positions_Å": "Ga86 4.56 -1.57 15.30; Ga90 3.80 1.99 18.62; Ga94 7.28 3.11 15.28; Cl110 1.97 2.78 17.64; Cl111 3.46 2.17 20.69; O113 7.33 3.30 17.23; C114 6.44 3.10 18.06; C115 6.83 3.22 19.55; F116 6.57 2.05 20.16; F117 8.10 3.51 19.71; F118 6.08 4.17 20.11; O119 5.22 2.86 17.76; O120 3.95 0.29 17.84; C121 4.41 -0.86 18.10; C122 4.63 -1.27 19.58; F123 5.38 -0.34 20.19; F124 3.44 -1.31 20.18; F125 5.22 -2.44 19.69; O126 4.62 -1.74 17.25"}, {"state": "CF₃COOH", "formula": "C₂HO₂F₃", "bonded_neighbours_Å": {"H1": "O2 0.97"}, "bader_charges_e": {"H1": 0.61, "O8": -1.18}}, {"state": "HCl", "formula": "HCl", "bonded_neighbours_Å": {"H1": "Cl2 1.28"}, "bader_charges_e": {"H1": 0.29, "Cl2": -0.29}}]}, "run_times": ["r²SCAN+rVV10 relaxation in our DFT code, with the learned potential PET-MAD choosing the steps, 12 runs (114 to 126 atoms): 94 to 294 s each on 16 vCPUs (AMD EPYC).", "r²SCAN+rVV10 single point in our DFT code, with a search for lower electronic states, 12 runs (114 to 126 atoms): 166 to 353 s each on 16 vCPUs (AMD EPYC, AMD EPYC 9755, Intel Xeon).", "search for low forms with the learned potential PET-MAD and D3(BJ), 4 runs (114 to 126 atoms): 1,741 to 3,644 s each on 16 vCPUs (AMD EPYC, Intel Xeon).", "rev-vdW-DF2 single point in our DFT code, with a search for lower electronic states, 3 runs (114 to 126 atoms): 173 to 234 s each on 16 vCPUs (AMD EPYC 9755, Intel Xeon).", "RPBE single point in our DFT code, with a search for lower electronic states, 3 runs (114 to 126 atoms): 113 to 270 s each on 16 vCPUs (AMD EPYC, AMD EPYC 9755).", "HSE06-D3(BJ) single point in our DFT code, with a search for lower electronic states, 3 runs (114 to 126 atoms): 27 to 33 s each on one H100.", "ωB97M-V single point in our DFT code, with a search for lower electronic states, 3 runs (114 to 126 atoms): 77 to 95 s each on one H100.", "search for a molecule's low forms with the learned potential OrbMol-v2, 2 runs (2 to 8 atoms): 9 to 22 s each on 8 vCPUs (AMD EPYC).", "r²SCAN+rVV10 relaxation of a molecule in our DFT code, with the learned potential OrbMol-v2 choosing the steps, 2 runs (2 to 8 atoms): 13 to 20 s each on 16 vCPUs (AMD EPYC).", "r²SCAN+rVV10 single point of a molecule in our DFT code, with a search for lower electronic states, 2 runs (2 to 8 atoms): 37 to 38 s each on 8 vCPUs (AMD EPYC).", "rev-vdW-DF2 single point of a molecule in our DFT code, with a search for lower electronic states, 2 runs (2 to 8 atoms): 21 to 27 s each on 8 vCPUs (AMD EPYC).", "RPBE single point of a molecule in our DFT code, with a search for lower electronic states, 2 runs (2 to 8 atoms): 9 to 14 s each on 8 vCPUs (AMD EPYC).", "HSE06-D3(BJ) single point of a molecule in our DFT code, with a search for lower electronic states (8 atoms): 15 s on one H200.", "ωB97M-V single point of a molecule in our DFT code, with a search for lower electronic states (8 atoms): 19 s on one H200.", "HSE06-D3(BJ) single point of a molecule in our DFT code, with a search for lower electronic states (2 atoms): 17 s on 8 vCPUs (AMD EPYC).", "ωB97M-V single point of a molecule in our DFT code, with a search for lower electronic states (2 atoms): 60 s on 8 vCPUs (AMD EPYC)."]}